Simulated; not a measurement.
{"material": "amorphous Ni₅₉Al₂₂Nb₁₂W₇", "nominal_atomic_percent": {"Al": 22.0, "Nb": 12.0, "Ni": 59.0, "W": 7.0}, "how_its_cells_were_made": "The learned potential PET-MAD-S 1.6 cooled 6 melts of about 100 atoms (starting temperature 2000 to 2300 K) at 22 to 25 K/ps, with its pressure corrected to DFT's, to 45% of their starting temperature, and then to 300 K in a few ps. VASP, in r²SCAN at one k-point, without spin, then relaxed each glass's atoms and volume at 0 K. So fast a quench leaves more disorder than a real glass has, and the composition may really crystallise or unmix.", "cells": 6, "density": {"method": "The volume that VASP's r²SCAN gave after the learned potential's quench.", "known_error": "Against 31 measured amorphous metals it was 3% high on average, and its root-mean-square error in a change was 9%.", "g_per_cm3": 8.55}, "resistivity": {"method": "Calculated by the Kubo–Greenwood formula, in r²SCAN without spin, by our plane-wave PAW DFT code, at 500 eV on a shifted 3×3×3 mesh. The formula's delta function is broadened to a half-width of 0.1 eV at 1/e of its height. The cells' conductivities are averaged over the axes and then over the cells. The structure is VASP's relaxed one, with no thermal motion, so the temperature enters only by the Fermi function. Spin–orbit coupling, localisation beyond the cell, and a real sample's impurities, voids and surfaces are left out.", "known_error": "It narrowly missed our bar on 93 measured amorphous metals with under 40% of Mn, Fe and Co. It was about 10% low on average, and the root-mean-square error of the logarithm was 26% (32% among films), against 53% for one constant. By a split made afterwards, the 71 that are based on transition metals give 21% against 28%, with 83% of clearly different pairs in the right order, where our bar is 85%. All ten that measure over 300 µΩ cm came out at 0.4 to 0.7 of that. Only one of the 93 held nitrogen, and none was a boride or phosphide of an early transition metal.", "numerical_tests": "In tests on other cells, a 4×4×4 mesh moved seven resistivities by −2 to +7%. In PBEsol, 200 atoms moved three glasses' by about 1%, and raised a better conductor's by 19%. Our own sum on VASP's matrix elements agreed within 3% in three cells, in r²SCAN and PBEsol.", "cautions": ["Some of these results are doubtful; see the notes after them."], "at_300_k_microohm_cm": 158.0, "its_standard_error_over_the_cells": 5.0, "by_cell_microohm_cm": {"1": 164.0, "2": 180.0, "3": 148.0, "4": 157.0, "5": 157.0, "6": 145.0}, "at_other_broadenings_microohm_cm": {"0.05 eV": 162.0, "0.2 eV": 155.0, "0.4 eV": 153.0}, "notes_on_the_results": {"cautions": ["In cell 4, Bragg reflections are stronger than in most of our glasses, and such partial order can lower the resistivity.", "Among the checked alloys that were calculated at 100 to 200 µΩ cm, one constant did as well as this method (22%), so a small difference from another such alloy may not be real."]}}, "thermal_conductivity": {"method": "The electrons' part is from the same Kubo–Greenwood sums, in r²SCAN without spin, by our plane-wave PAW DFT code. The vibrations' part is by the harmonic theory of Allen and Feldman, in r²SCAN without spin, by our plane-wave PAW DFT code. That relaxed the atoms of cells 1 and 2 again, and found the force constants by perturbation theory, at 500 eV and Γ with the levels smeared by 0.2 eV. They were interpolated to 4×4×4 wavevectors, and the theory's delta function was given a standard deviation of 0.64 meV. The structure is frozen at every temperature. Anharmonicity and the long free paths of sound waves are left out.", "known_error": "It failed our check on 17 totals from laboratories, with a root-mean-square error of the logarithm of 44%, against 42% for a guess from one resistivity for all. Without one paper's three Fe–Sn films, whose values are indirect, those are 27 and 39%. By a split made afterwards, the seven non-magnetic ones, all bulk glasses of Zr or Pd, give 9 and 15%, but are too few to judge by. The electrons' part has the resistivity's error. In five non-magnetic glasses the vibrations' part was 0.4 to 0.8 of what the measured total leaves after the Wiedemann–Franz law. Only room temperature was compared.", "total_at_300_k_w_per_m_k": 5.31, "electrons_part_at_300_k_w_per_m_k": 4.61, "their_lorenz_number_v2_per_k2": 2.43e-08, "vibrations_part_at_300_k_w_per_m_k": 0.7, "total_by_temperature_w_per_m_k": {"100 K": 2.06, "150 K": 2.94, "200 K": 3.75, "250 K": 4.54, "300 K": 5.31, "400 K": 6.85, "500 K": 8.39, "600 K": 9.92}}, "thermopower": {"method": "The same Kubo–Greenwood sums, in r²SCAN without spin, by our plane-wave PAW DFT code.", "known_error": "It isn't converged in the mesh or the broadening, and halving or doubling that flipped its sign in about a third of 270 alloys. In three papers' nine glasses, eight of them based on Ca or Ga, its sign was right, and its root-mean-square error was 4 µV/K, against 6 for guessing zero. It didn't follow their changes with composition.", "at_300_k_microvolt_per_k": 1.4, "its_standard_error_over_the_cells": 0.9, "at_other_broadenings_microvolt_per_k": {"0.05 eV": 0.4, "0.2 eV": 1.4}}, "density_of_states": {"method": "Our sums over the same levels, in r²SCAN without spin, by our plane-wave PAW DFT code, each broadened by exp(−x²/s²) with s = 0.15 eV, and counting both spins.", "known_error": "It wasn't checked against measurements. A measured Sommerfeld coefficient is larger than the bare one, by the electrons' coupling to vibrations and spins.", "at_the_fermi_level_per_ev_and_atom": 0.69, "bare_sommerfeld_coefficient_mj_per_k2_and_mole_of_atoms": 1.6, "by_depth_below_the_fermi_level_per_ev_and_atom": {"0.5 eV": 0.93, "1 eV": 1.51, "1.5 eV": 1.88, "2 eV": 1.78, "2.5 eV": 1.9, "3 eV": 1.84, "3.5 eV": 1.34, "4 eV": 0.93, "4.5 eV": 0.68, "5 eV": 0.48, "5.5 eV": 0.33, "6 eV": 0.24, "6.5 eV": 0.19, "7 eV": 0.16, "7.5 eV": 0.14, "8 eV": 0.13}}, "thermodynamics": {"method": "Our harmonic sums over the modes of cells 1 and 2, in r²SCAN without spin, by our plane-wave PAW DFT code, at constant volume and with no part for electrons or spins.", "known_error": "They weren't checked against measurements. They leave out anharmonicity, expansion, the glass transition and the configurational entropy.", "heat_capacity_j_per_g_k": {"100 K": 0.206, "150 K": 0.279, "200 K": 0.317, "250 K": 0.339, "300 K": 0.352, "400 K": 0.366, "500 K": 0.373, "600 K": 0.377}, "vibrational_entropy_at_300_k_j_per_k_and_mole_of_atoms": 29.5, "zero_point_energy_mev_per_atom": 38.2}, "run_times": ["r²SCAN ground state and Kubo–Greenwood sums in our DFT code, 6 runs (100 atoms): 179 to 195 s each on 16 vCPUs (AMD EPYC).", "r²SCAN relaxation, perturbation theory and Allen–Feldman sums in our DFT code, 2 runs (100 atoms): 772 to 780 s each on 16 vCPUs (AMD EPYC)."]}